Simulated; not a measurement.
{"material": "amorphous Sn₇Te₆₂S₃₁", "nominal_atomic_percent": {"S": 31.0, "Sn": 7.0, "Te": 62.0}, "how_its_cells_were_made": "A learned potential (a NEP) cooled 6 melts of about 100 atoms (starting temperature 1200 K) at 0.7 K/ps, under 0.3 GPa, and another, PET-MAD, annealed them. VASP, in r²SCAN+rVV10 without spin, then relaxed each glass's atoms and volume at 0 K. The melts were cooled under a load, which was chosen to bring six trial glasses near their measured densities. So fast a quench leaves more disorder than a real glass has, and the composition may really crystallise or unmix.", "cell": "Number 1 of 6. One cell's values scatter about the glass's.", "atoms_in_the_cell": {"S": 31, "Sn": 7, "Te": 62}, "structure": {"method": "A learned potential's quench, last relaxed in r²SCAN+rVV10 by our DFT code.", "cubic_cell_side_angstrom": 14.881, "positions_angstrom": {"S": [[3.23, 0.27, 1.26], [5.11, 10.72, 2.7], [3.69, 4.27, 12.68], [3.93, 6.24, 13.08], [3.16, 8.21, 5.75], [0.19, 1.62, 7.93], [4.88, 8.66, 11.2], [1.67, 2.98, 0.6], [3.6, 2.73, 9.13], [13.69, 1.87, 11.32], [14.38, 0.32, 2.5], [5.32, 5.59, 7.69], [3.31, 13.82, 2.77], [13.58, 12.27, 4.55], [13.29, 4.05, 14.26], [1.79, 10.36, 3.26], [10.96, 10.64, 11.46], [0.7, 12.6, 0.72], [13.93, 9.0, 1.98], [5.55, 6.88, 11.87], [8.85, 2.82, 12.87], [6.18, 9.78, 5.98], [10.53, 9.83, 3.88], [2.5, 0.81, 5.45], [9.72, 10.21, 0.04], [1.36, 14.75, 12.92], [2.15, 4.6, 5.86], [3.52, 12.41, 6.08], [8.07, 7.44, 1.74], [7.08, 8.89, 4.37], [12.12, 11.88, 1.32]], "Sn": [[3.87, 10.35, 4.79], [14.39, 11.35, 2.41], [11.24, 12.17, 3.74], [0.72, 0.65, 0.34], [2.34, 2.55, 7.12], [2.96, 11.68, 1.49], [11.48, 9.39, 1.67]], "Te": [[10.17, 13.82, 13.94], [8.6, 0.04, 5.97], [13.73, 7.4, 4.94], [1.25, 12.27, 7.13], [1.96, 3.59, 3.56], [11.36, 2.27, 6.89], [12.34, 7.78, 8.92], [4.56, 6.91, 2.67], [3.85, 13.52, 13.95], [12.37, 14.5, 7.74], [8.66, 9.87, 11.3], [8.36, 7.02, 9.26], [13.62, 11.9, 8.99], [6.6, 3.5, 12.34], [9.44, 6.8, 12.76], [3.4, 8.36, 9.23], [0.56, 7.78, 9.87], [8.11, 12.66, 9.94], [12.79, 10.0, 7.15], [7.78, 0.36, 8.71], [8.99, 3.39, 2.95], [9.64, 7.33, 6.85], [12.28, 7.63, 12.87], [11.73, 6.59, 0.99], [0.73, 4.29, 13.67], [5.04, 3.09, 14.66], [7.6, 6.62, 5.14], [8.25, 3.48, 5.73], [10.27, 2.7, 9.38], [9.8, 4.58, 14.46], [11.02, 13.07, 11.39], [5.62, 11.63, 9.22], [9.55, 14.23, 2.89], [1.98, 13.42, 9.59], [14.05, 13.76, 12.3], [7.24, 4.5, 8.76], [7.26, 12.41, 2.98], [14.63, 10.72, 12.71], [6.42, 5.64, 0.89], [5.76, 0.89, 4.17], [11.18, 5.66, 3.67], [2.54, 11.09, 12.4], [4.56, 14.19, 9.07], [3.43, 5.31, 9.18], [0.35, 7.91, 12.63], [10.31, 12.72, 6.69], [2.03, 6.09, 2.32], [11.5, 4.99, 10.4], [3.41, 9.58, 14.5], [13.64, 4.23, 3.67], [13.43, 5.81, 7.13], [7.12, 1.49, 1.82], [0.08, 0.16, 6.04], [5.48, 3.39, 5.22], [12.51, 1.79, 2.64], [12.98, 1.67, 13.73], [14.14, 4.13, 10.66], [7.23, 12.27, 5.88], [0.9, 8.92, 6.39], [7.68, 14.79, 13.48], [7.98, 8.64, 14.55], [6.4, 12.45, 14.36]]}}, "density": {"method": "The volume that VASP's r²SCAN+rVV10 gave after the learned potential's quench.", "known_error": "It was about 4% under the measured density in 32 chalcogenide glasses and films.", "g_per_cm3": 4.91}, "thermal_conductivity": {"method": "Calculated by the harmonic theory of Allen and Feldman, in r²SCAN+rVV10 without spin, by our plane-wave PAW DFT code. That relaxed the cell's atoms again at its volume, to 0.003 eV/Å, and found its force constants by perturbation theory, at 300 eV and Γ. They were interpolated to 4×4×4 wavevectors. The long-ranged forces of the Born charges are left out in this cell, where the filled and empty levels at that k-point, which may be a defect's, lie within 0.5 eV, and the levels there are smeared by 0.05 eV. A mode's diffusivity sums its couplings to the others by the heat flux, and we gave that sum's delta function a Gaussian's standard deviation of 0.33 meV, which is four spacings of the lower half of the modes. The modes have Bose–Einstein statistics, and the structure is frozen at every temperature. Anharmonicity, the long free paths of sound waves, any electrons' heat and a film's interfaces are left out.", "known_error": "It usually reads low, and it failed its check on changes. For about 35 chalcogenide glasses and films at room temperature, it gave a median of about 0.75 of the measured value, and 0.6 to 1.15 for eight in ten. Most bulk selenides read about 0.7, as did Ge₂Sb₂Te₅, the best-measured film, while one laboratory's films and two Te-rich glasses mostly read high. It followed the changes among bulk Ge–Ga–Se glasses, but among like tellurides it did worse than assuming none. Other temperatures are unchecked, and many such glasses soften or crystallise below 600 K.", "cautions": ["Some of these results are doubtful; see the notes after them."], "at_300_k_w_per_m_k": 0.143, "along_x_y_and_z_at_300_k_w_per_m_k": [0.166, 0.145, 0.117], "by_temperature_w_per_m_k": {"100 K": 0.134, "150 K": 0.139, "200 K": 0.141, "250 K": 0.142, "300 K": 0.143, "400 K": 0.144, "500 K": 0.144, "600 K": 0.144}, "notes_on_the_results": {"cautions": ["In this cell, some interpolated modes away from Γ are imaginary, and are left out."]}}, "run_times": ["r²SCAN+rVV10 relaxation, perturbation theory and Allen–Feldman sums in our DFT code (100 atoms): 1,001 s on 16 vCPUs (AMD EPYC)."]}